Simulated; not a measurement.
{"formula": "NdNiIn4", "space_group": "Cmcm", "property": "optical response and colour of a metal", "method": {"name": "r²SCAN", "program": "our DFT code", "known_error": "In our tests on 21 metals, its reflectance near 633 nm missed the measured one by 4 percentage points in the median, but by 19 to 28 in copper, TiN and AuAl₂, and in an earlier test by 38 in VN."}, "notes": ["The spectrum is that of independent particles, without local fields or spin–orbit coupling. The free electrons' damping isn't calculated, but taken as 0.1 eV. The transitions between bands are smeared by 0.1 eV, and their lifetimes, which would smooth peaks and dips, are left out.", "A reflectance is a flat surface's at normal incidence, and the colour is that of its mirror reflection in daylight. They and ε are means over polarisations. The film is free-standing and has that mean ε, and the sunlight is AM1.5G. The sphere is far smaller than the wavelength, and a value for a range is a mean over photon energy.", "The 4f electrons of Nd are held in the core, so every transition from or to them is missing.", "The lowest plasmon is taken as the first energy at which ε₁ rises through zero with an ε₂ under 2, or under 5 if that zero is sharp. The strongest peak of energy loss can lie far higher. Over 8 eV ε₁ often grazes zero, so the plasmon can be many eV wide, and another zero could have counted. Its energy hasn't been tested against measurement.", "The remaining notes are on the crystal's structure and ground state.", "Nd is calculated as trivalent, with its 4f electrons held in the core, so their moment and levels are left out. Its PAW file is pslibrary's, regenerated with an added f projector that was set by agreement with VASP."], "values": {"unscreened_plasma_energy_of_free_electrons_eV": 4.17, "least_unscreened_plasma_energy_over_polarisations_eV": 3.21, "polarisation_of_plasmon_and_onset": "along a", "lowest_plasmon_eV": 12.18, "interband_onset_eV": null, "reflectance_percent": {"450 nm": 60, "550 nm": 61, "633 nm": 59, "650 nm": 59}, "permittivity_at_633_nm": {"ε1": -2.2, "ε2": 27}, "interband_ε2": {"0.5 eV": 72, "0.75 eV": 48, "1 eV": 42, "1.25 eV": 35, "1.5 eV": 30, "2 eV": 27, "3 eV": 17, "5 eV": 7.2}, "plasmonic_quality_−ε1/ε2_at_633_nm": 0.08, "colour_CIELAB": {"L*": 82, "a*": -1, "b*": 0, "C*": 1}, "sunlight_absorbed_by_an_opaque_piece_percent": 36, "daylight_through_a_10_nm_film_percent": 17, "width_of_hyperbolic_range_eV": 0.0, "absorption_of_a_small_sphere_in_water_um2_per_um3": {"400 to 700 nm": 12, "700 to 1350 nm": 4.4}, "mean_interband_ε2_from_800_to_2500_nm": 43}, "structure": {"cell": {"a": 4.442, "b": 16.765, "c": 7.217}, "sites": [["Nd", "4c", 0, 0.3826, 0.25], ["Ni", "4c", 0, 0.726, 0.25], ["In", "4a", 0, 0, 0], ["In", "4c", 0, 0.5753, 0.25], ["In", "8f", 0, 0.189, 0.0482]], "relaxed_in": "r²SCAN", "starting_structure": "a calculated one from the Materials Project"}, "ground_state": {"method": "r²SCAN", "program": "our DFT code", "energy_above_hull_meV_per_atom": 3, "magnetic_order_without_4f_moments": "none"}, "notes_on_the_results": {"notes": ["The free electrons' plasma energy is 4.17 eV (4.8 along a, 3.2 along b and 4.3 along c). The plasmon is given for light polarised along a, where the crystal conducts best. That polarisation's ε₁ first rises through zero at 1.82 eV, but with an ε₂ of 21 that is too damped to count as a plasmon. The lowest zero that is sharp, or has little loss, is the plasmon at 12.18 eV.", "For light polarised along a, the ε₂ of the transitions between bands is already over 1 at 0.3 eV, the lowest energy that is looked at, so no onset is given. A clear window, in which it stays under 1 just above the plasmon, is looked for only where the plasmon lies under 5 eV.", "At 633 nm, by axis, ε is 1.8 + 22i along a, −6.1 + 32i along b and −2.3 + 27i along c. Depending on the polarisation, it reflects 54% along a, 64% along b and 60% along c, a contrast of 10 points.", "The absorption of a small sphere of it in water has no strong, clear peak between 0.5 and 5 eV, but rises to 71 μm² per μm³ by 5 eV. The sphere's plasmon needs ε₁ near −3.5 and a small ε₂.", "From 0.42 eV to 1.61 eV, ε₁ is negative for one polarisation and positive for another, and that is the widest of several such stretches. But to count as hyperbolic it has to be larger in size than ε₂ in both, and no such range is 0.05 eV wide. Within that stretch it comes nearest at 0.84 eV, where ε is −28 + 44i along a, 6.0 + 56i along b and −8.7 + 44i along c."]}, "run_times": {"this_property": ["Our DFT code, r²SCAN single point with independent-particle optics (12 atoms, 240 k-points, 96 empty bands): 74 min on 4 vCPUs (AMD EPYC)."]}}